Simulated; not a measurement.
{"material": "Pm-3m BaZrO₃(100) on Fm-3m VN(100)", "what": "A dielectric film's permittivity, and the inverse capacitance of its ideal interface, calculated in r²SCAN+rVV10", "check_against_measurements": "The interface capacitance from this method failed its check against measurements, so it is only an ideal, abrupt interface's and shouldn't be taken for a real device's. On six measured capacitors it did worse than guessing, being about 60 m²/F too low for two of amorphous Al₂O₃, for which sapphire stood in, and from 7 too low to 9 too high for the others. The permittivities were far better than guessing, but also missed the bars that were set beforehand: the static one through a few crystals with soft modes, and the electronic one narrowly.", "cell": {"method": "Both lattices are from r²SCAN+rVV10 in VASP, and the electrode is strained to fit the film. This is the pair's smallest fit, whose faces needn't be those that would grow. The learned potential PET-MAD, with D3's dispersion, relaxed 32 placings and chose the endings and how the two lie. r²SCAN+rVV10 in our DFT code then relaxed the stack to 0.01 eV/Å, within any symmetry that it nearly had, and with the electrode's last 3 Å held where that potential left it. The DFT runs have no spin. It wasn't searched for unstable modes, and nothing tests whether the two would react.", "film": {"bulk_lattice_lengths_A": [4.195, 4.195, 4.195], "atoms": 30, "thickness_between_outer_atoms_A": 23.1, "plane_at_the_interface_before_relaxing": "1 Zr and 2 O"}, "electrode": {"bulk_lattice_lengths_A": [4.099, 4.099, 4.099], "atoms": 20, "thickness_between_outer_atoms_A": 8.1, "plane_at_the_interface_before_relaxing": "2 V and 2 N", "strain_in_the_plane": "+2.3% and +2.3%"}, "shortest_distance_across": "2.13 Å, from the electrode's N to the film's Zr"}, "definitions": "The permittivity is along the film's normal. For a film of thickness t, 1/C per area is t/(ε ε₀) plus this one interface's inverse capacitance, and a capacitor's other interface adds its own. t counts from where the film would begin if all its atoms had the density of its middle, and each Å by which that plane is moved into the film adds 11.29/ε m²/F. A negative value only means that the film acts thinner than t. The added oxide thickness is the same quantity in Å of SiO₂. The electrode's imperfect screening is included. A small part of that, the Fermi level's rise within its bands, was worked out from its levels outside the program. Here t counts from 0.84 Å above the electrode's highest atom. Our DFT code's own output counts t from the input's dielectric_boundary, midway between the two sides, and lacks that small part, so it prints another value.", "with_relaxed_ions": {"method": "r²SCAN+rVV10, on 6×6 k-points with 0.15 eV of Gaussian smearing. A charged sheet over the film draws in 3×10¹² holes per cm², and the values come from a straight line through the potential's change in the film. The ions relax in its field, at 0 K, with the film free along its normal and in shear but clamped in its plane. Constant forces cancel those that the first relaxation left. Electrons were tried first, with frozen ions, and gave no value.", "program": "Our DFT code (PAW, 500 eV)", "known_error": "The permittivity was a median of 4% from measurements at room temperature, on 39 crystals, but four of the five measured above 30 came out 18 to 110% too high. The inverse capacitance failed its check, and in trials on about 40 stacks a thicker film, a tighter relaxation or an electrode's finer k-mesh moved it by up to 0.8 m²/F, but for one that then fell into another structure. Along one direction, this crystal's permittivity was 37% too high in a stack and 42% in the bulk.", "warnings": ["Some of these results are doubtful; see the notes after them."], "errors_from_the_lines_bend_and_any_leak_alone": {"permittivity": 0.7, "inverse_capacitance_m2_per_F": 0.04}, "static_permittivity": 48.9, "inverse_interface_capacitance_m2_per_F": 1.0, "added_oxide_thickness_A": 0.3, "notes_on_the_results": {"warnings": ["The gate stack's results may be far off because 0.2% of the carriers leaked into the film. Try fewer carriers or a smaller smearing width. If the film atoms closest to the channel are conducting, move dielectric_boundary past them.", "The gate stack's results may be inaccurate because the permittivity varies by 1.5% near the middle of the film. Use a thicker film of one material.", "So high a permittivity rests on a soft mode, and is very sensitive to the lattice and the temperature."]}}, "with_frozen_ions": {"method": "r²SCAN+rVV10, on 6×6 k-points with 0.15 eV of Gaussian smearing. A charged sheet over the film draws in 3×10¹² holes per cm², and the values come from a straight line through the potential's change in the film. The ions are frozen. Electrons were tried first, with frozen ions, and gave no value.", "program": "Our DFT code (PAW, 500 eV)", "known_error": "The permittivity was 5% too high on average, against 36 measured crystals. This inverse capacitance wasn't compared with measurements. A k-mesh twice as fine moved it by up to 0.3 m²/F on ten electrodes. VASP repeated it within 0.5 on five of the six stacks that had a value in both codes.", "warnings": ["Some of these results are doubtful; see the notes after them."], "errors_from_the_lines_bend_and_any_leak_alone": {"permittivity": 0.01, "inverse_capacitance_m2_per_F": 0.07}, "electronic_permittivity": 4.53, "inverse_interface_capacitance_m2_per_F": -0.5, "added_oxide_thickness_A": -0.2, "notes_on_the_results": {"warnings": ["The gate stack's results may be far off because 0.2% of the carriers leaked into the film. Try fewer carriers or a smaller smearing width. If the film atoms closest to the channel are conducting, move dielectric_boundary past them."]}}, "bulk_crystal": {"method": "The dielectric response of the film's bulk crystal in r²SCAN+rVV10, along the film's normal, at 0 K and in a fixed cell", "program": "our DFT code", "known_error": "Against measurements, the electronic value was 5% too high on average (41 crystals). The static one was a median of 5% off (43), but up to 60% too high where a mode is soft, and over three times too high in rutile.", "pressure_at_this_lattice_GPa": -0.2, "static_permittivity": 50.1, "electronic_permittivity": 4.51}, "structure": {"about": "As relaxed above. The first 30 atoms are the film's.", "cell_in_the_plane_A": [[4.195, 0.0], [0.0, 4.195]], "symbols": "Ba O Zr O O Ba O Zr O O Ba O Zr O O Ba O Zr O O Ba O Zr O O Ba O Zr O O V N V N V N V N V N V N V N V N V N V N", "positions_A": "-0.07 -0.08 39.13; 2.02 2.01 39.28; 2.02 2.02 37.24; 4.12 2.02 37.21; 2.02 4.11 37.21; -0.08 4.11 35.07; 2.02 2.02 35.10; 2.02 2.02 33.01; -0.08 2.02 33.00; 2.02 -0.08 33.00; -0.08 -0.08 30.90; 2.02 2.01 30.91; 2.02 2.01 28.81; -0.08 2.01 28.81; 2.02 -0.08 28.81; -0.08 -0.08 26.71; 2.02 2.01 26.72; 2.02 2.01 24.62; -0.08 2.01 24.62; 2.02 -0.08 24.62; -0.08 -0.08 22.52; 2.02 2.01 22.52; 2.02 2.01 20.43; -0.08 2.02 20.42; 2.02 -0.08 20.42; 4.11 -0.09 18.28; 2.02 2.01 18.34; 2.02 2.01 16.26; -0.07 2.06 16.21; 2.06 -0.08 16.21; 0.05 2.14 6.22; 0.05 0.05 6.00; 0.05 0.05 8.02; 0.05 2.15 8.10; 4.14 2.26 10.17; 0.10 0.10 10.05; 4.08 4.07 12.05; 0.10 2.05 12.10; 4.07 2.19 14.03; -0.02 -0.02 14.08; 2.15 0.04 6.22; 2.15 2.14 6.00; 2.15 2.15 8.02; 2.15 0.05 8.10; 2.27 4.13 10.17; 2.13 2.13 10.12; 2.26 2.25 12.20; 2.05 0.09 12.10; 2.20 4.07 14.03; 2.03 2.02 14.13"}, "run_times": ["structure search with the learned potential PET-MAD and D3 (50 atoms): 167 s on 16 vCPUs (AMD EPYC).", "r²SCAN+rVV10 relaxation of the stack in our DFT code (50 atoms): 191 s on 16 vCPUs (AMD EPYC).", "r²SCAN+rVV10 gating of the stack with frozen ions in our DFT code, 2 runs (50 atoms): 133 to 186 s each on 16 vCPUs (AMD EPYC).", "r²SCAN+rVV10 gating of the stack with relaxed ions in our DFT code (50 atoms): 603 s on 16 vCPUs (AMD EPYC).", "r²SCAN+rVV10 dielectric response of the bulk crystal in our DFT code (5 atoms): 16 s on 16 vCPUs (AMD EPYC)."]}